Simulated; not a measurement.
{"formula": "MgSc2I6", "space_group": "C2/m", "property": "Bader charges", "method": {"name": "r²SCAN+rVV10, with Bader's analysis of the density", "program": "our DFT code", "known_error": "In our tests on over 100 crystals, our DFT code's and VASP's mean charges of an element differed by 0.01 e in the median, and by about 0.3 e at most, in perchlorates, where our DFT code's match a calculation with all the electrons."}, "notes": ["A Bader charge is not an oxidation state: in a salt it's usually smaller, and in an alloy it also counts how the atoms share the space.", "Our own script averages the atoms' charges, and gives any maximum of the density on a bond between two like atoms of a non-metal or metalloid to those atoms.", "The values leave out spin–orbit coupling.", "The remaining notes are on the crystal's structure and ground state.", "Without a U, the gap in r²SCAN+rVV10 of a compound with moments on an open d shell can be several times too narrow.", "r²SCAN+rVV10 can choose the wrong magnetic order, or give one to a crystal that really has none."], "caution": "The crystal's structure or ground state is in some doubt; see the notes after the results.", "values": {"mean_charges_e": {"Mg": 1.67, "Sc": 1.48, "I": -0.77}, "mean_basin_volumes_Å3": {"Mg": 6.4, "Sc": 13.4, "I": 45.0}}, "structure": {"cell": {"a": 15.735, "b": 4.062, "c": 10.043, "beta": 108.92}, "sites": [["Mg", "2a", 0, 0, 0], ["Sc", "4i", 0.315, 0, 0.6362], ["I", "4i", 0.0381, 0, 0.3053], ["I", "4i", 0.3174, 0, 0.3482], ["I", "4i", 0.3631, 0, 0.9612]], "relaxed_in": "r²SCAN+rVV10", "starting_structure": "a calculated one from the Alexandria database"}, "ground_state": {"method": "r²SCAN+rVV10", "program": "our DFT code", "energy_above_hull_meV_per_atom": 1, "magnetic_order": "antiferromagnetic", "kind_of_order_is_decided_in_this_method": false}, "notes_on_the_results": {"notes": ["The remaining notes are on the crystal's structure and ground state.", "The magnetic order is undecided, since the lowest states are too close to rank with confidence.", "The ground state's band edges weren't searched for again with spin–orbit coupling, so its gap with that may be too wide."]}, "run_times": {"this_property": ["Our DFT code, r²SCAN+rVV10 single point with Bader charges (18 atoms, 80 k-points, spin-polarised): 79 s on 16 vCPUs (Intel Xeon)."]}}